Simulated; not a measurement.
{"series": "Capture at the levels of H_i in zinc-blende ZnTe", "what_changes": "the charge", "about": "These values are gathered from the members' own records, and the series may have further members that aren't given here. A pair of members is compared in the methods that have both. The methods disagree on it if two put it in opposite orders, each by more than any stated margin, and it's otherwise too close to tell if one is within that margin. Signs are counted likewise. A percentage is null where the mean size is within the margin. Agreement between methods doesn't show that they're right.", "quantities": [{"quantity": "the level above the valence band, in eV", "methods_and_checks": ["DFT, in supercells of 120 to 224 sites, with the screened hybrid HSE06, r²SCAN with 1/ε∞ of exact exchange (DD-r²SCAN), the middle-range hybrid HISS and plain r²SCAN. Each has its own band edges and its own curves, along the line between the two charges' minima. A small v is a vacancy. HSE06's levels passed their lab check, missing 55 measured ones, mostly in Si, Ge and GaN, by 0.13 eV on average (10% of the gap), while HISS's and r²SCAN's failed it. HSE06's differences within a host missed by 0.14 eV, nearly their own mean size, its only three in oxides were about 0.4 eV too shallow, and no gate oxide or silicon nitride was checked."], "members": [{"member": "(+1/0)", "note": "0 is never the stable charge.", "HSE06": 1.6, "DD-r²SCAN": 1.61, "HISS": 1.79, "r²SCAN": 1.22}, {"member": "(0/-1)", "note": "0 is never the stable charge. Its own record has further notes.", "HSE06": 0.68, "DD-r²SCAN": 0.75, "HISS": 0.85, "r²SCAN": 0.42}], "agreement": {"margin": 0.03, "all methods": {"on_each_member's_sign": {"agree": 2, "disagree": 0}, "on_each_pair's_order": {"disagree": 0}}, "DD-r²SCAN against HSE06": {"on_each_member's_sign": {"agree": 2, "disagree": 0}, "on_each_pair's_order": {"disagree": 0}, "mean_difference": 0.04, "mean_absolute_difference_as_percent_of_the_mean_size": 3.5, "mean_absolute_difference_in_changes_between_members_as_percent_of_their_mean_size": 6.5}, "HISS against HSE06": {"on_each_member's_sign": {"agree": 2, "disagree": 0}, "on_each_pair's_order": {"disagree": 0}, "mean_difference": 0.18, "mean_absolute_difference_as_percent_of_the_mean_size": 15.8, "mean_absolute_difference_in_changes_between_members_as_percent_of_their_mean_size": 2.2}, "r²SCAN against HSE06": {"on_each_member's_sign": {"agree": 2, "disagree": 0}, "on_each_pair's_order": {"disagree": 0}, "mean_difference": -0.32, "mean_absolute_difference_as_percent_of_the_mean_size": 28.1, "mean_absolute_difference_in_changes_between_members_as_percent_of_their_mean_size": 13.0}}}, {"quantity": "the mean of the two charges' relaxation energies, in eV", "methods_and_checks": ["DFT, in supercells of 120 to 224 sites, with the screened hybrid HSE06, r²SCAN with 1/ε∞ of exact exchange (DD-r²SCAN), the middle-range hybrid HISS and plain r²SCAN. Each has its own band edges and its own curves, along the line between the two charges' minima. A small v is a vacancy. These missed their lab check: 20 in HSE06, mostly in GaN, were too large by 0.17 eV on average (53% of their mean), as an offset and not a factor, though changes within a host were good to 28%."], "members": [{"member": "(+1/0)", "note": "0 is never the stable charge.", "HSE06": 0.72, "DD-r²SCAN": 0.74, "HISS": 0.81, "r²SCAN": 0.63}, {"member": "(0/-1)", "note": "0 is never the stable charge. Its own record has further notes. HSE06's, DD-r²SCAN's, HISS's and r²SCAN's rest on an extended curve.", "HSE06": 1.36, "DD-r²SCAN": 1.39, "HISS": 1.5, "r²SCAN": 1.3}], "agreement": {"margin": 0.03, "all methods": {"on_each_member's_sign": {"agree": 2, "disagree": 0}, "on_each_pair's_order": {"disagree": 0}}, "DD-r²SCAN against HSE06": {"on_each_member's_sign": {"agree": 2, "disagree": 0}, "on_each_pair's_order": {"disagree": 0}, "mean_difference": 0.025, "mean_absolute_difference_as_percent_of_the_mean_size": 2.4, "mean_absolute_difference_in_changes_between_members_as_percent_of_their_mean_size": 1.6}, "HISS against HSE06": {"on_each_member's_sign": {"agree": 2, "disagree": 0}, "on_each_pair's_order": {"disagree": 0}, "mean_difference": 0.115, "mean_absolute_difference_as_percent_of_the_mean_size": 11.1, "mean_absolute_difference_in_changes_between_members_as_percent_of_their_mean_size": 7.8}, "r²SCAN against HSE06": {"on_each_member's_sign": {"agree": 2, "disagree": 0}, "on_each_pair's_order": {"disagree": 0}, "mean_difference": -0.075, "mean_absolute_difference_as_percent_of_the_mean_size": 7.2, "mean_absolute_difference_in_changes_between_members_as_percent_of_their_mean_size": 4.7}}}, {"quantity": "the classical barrier to capturing an electron, in eV, where the level is in the gap and the curves give one under 2.5", "methods_and_checks": ["DFT, in supercells of 120 to 224 sites, with the screened hybrid HSE06, r²SCAN with 1/ε∞ of exact exchange (DD-r²SCAN), the middle-range hybrid HISS and plain r²SCAN. Each has its own band edges and its own curves, along the line between the two charges' minima. A small v is a vacancy. These missed their lab check: half of 16 in HSE06 were 0.12 to 2.3 eV where the measured activation energy is under 0.09, so a high one doesn't show that the real capture is slow."], "members": [{"member": "(+1/0)", "note": "0 is never the stable charge. DD-r²SCAN's and HISS's rest on an extended curve.", "HSE06": 0.0, "DD-r²SCAN": 0.01, "HISS": 0.0, "r²SCAN": 0.0}, {"member": "(0/-1)", "note": "0 is never the stable charge. Its own record has further notes.", "DD-r²SCAN": 0.0, "HISS": 0.0}]}, {"quantity": "the classical barrier to capturing a hole, in eV, where the level is in the gap and the curves give one under 2.5", "methods_and_checks": ["DFT, in supercells of 120 to 224 sites, with the screened hybrid HSE06, r²SCAN with 1/ε∞ of exact exchange (DD-r²SCAN), the middle-range hybrid HISS and plain r²SCAN. Each has its own band edges and its own curves, along the line between the two charges' minima. A small v is a vacancy. These missed their lab check: half of 16 in HSE06 were 0.12 to 2.3 eV where the measured activation energy is under 0.09, so a high one doesn't show that the real capture is slow."], "members": [{"member": "(+1/0)", "note": "0 is never the stable charge."}, {"member": "(0/-1)", "note": "0 is never the stable charge. Its own record has further notes. HSE06's, DD-r²SCAN's and r²SCAN's rest on an extended curve.", "HSE06": 0.09, "DD-r²SCAN": 0.07}]}]}